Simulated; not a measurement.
{"formula": "AgCoIrO6", "space_group": "P-31c", "property": "Mössbauer parameters", "of": {"nucleus": "193Ir"}, "method": {"name": "r²SCAN", "program": "dft", "known_error": "These runs use the DFT code's usual PAW data, as the ground state did."}, "notes": ["The hyperfine field rests on the calculated magnetic order, leaves out its orbital and dipolar parts, which can be as large, and isn't given as a value. It has hardly been tested at this nucleus, and may be several times off.", "Spin–orbit coupling is left out, which can move the gradients at and beside Ir. In our tests it moved some heavy elements' by next to nothing, and Bi's in Bi₂Se₃ by over half.", "The gradients are those of the magnetic state, whose order, uneven filling of the orbitals or slight distortion can give a site a gradient or an asymmetry that the structure's symmetry forbids.", "The gradient at Ir depends on how its open d shell is filled, which spin–orbit coupling, left out here, can change. In our tests on four salts of Fe with nearly degenerate d orbitals, the splittings were mostly 1.6 to 3 times too large.", "Where the asymmetry is near 1, the signs and Vzz's axis say little.", "The remaining notes are on the crystal's structure and ground state.", "The magnetic orders were compared without spin–orbit coupling, which is strong on Ir, and can change which is lowest.", "r²SCAN+U can choose the wrong magnetic order, or give one to a crystal that really has none."], "caution": "The crystal's structure or ground state is in some doubt; see the notes after the results.", "values": {"sites": {"Ir": {"isomer_shift_mm_per_s": 1.12, "quadrupole_splitting_mm_per_s": -0.51, "Vzz_1e21_V_per_m2": -2.93, "asymmetry": 0.93, "Vzz_axis": "at right angles to c", "contact_hyperfine_field_T": null}}}, "structure": {"cell": {"a": 4.995, "c": 9.121}, "sites": [["Ag", "2b", 0, 0, 0], ["Co", "2c", "1/3", "2/3", 0.25], ["Ir", "2d", "2/3", "1/3", 0.25], ["O", "12i", 0.0034, 0.3752, 0.1362]], "relaxed_in": "r²SCAN+U (U = 2.3 eV on Co)", "starting_structure": "a calculated one from the Alexandria database"}, "ground_state": {"method": "r²SCAN+U", "program": "dft", "energy_above_hull_meV_per_atom": 89, "magnetic_order": "antiferromagnetic", "kind_of_order_is_decided_in_this_method": false}, "notes_on_the_results": {"notes": ["The parameters are for atoms at rest. Velocities are for the γ ray of 73 keV. They are calculated without the U, on the structure and in the magnetic order that r²SCAN+U gave. The splitting has the sign of eQVzz, for the ground level's tabulated quadrupole moment Q of +751 mb (Stone, IAEA, INDC(NDS)-0833, 2021).", "At Ir the calculation gives a contact hyperfine field of size 34.6 T.", "By Löwdin's projections in the DFT code, Ir's d orbitals hold 6.58 electrons, and dxy + dx²−y² − (dxz + dyz)/2 − dz² is +0.01, with z along the axis of Vzz. These counts move charge from anions to cations, so they compare only between sites with like neighbours, and to about 0.03 electron. A positive imbalance makes Vzz more positive, but uneven p orbitals, which aren't counted, often outweigh it.", "The isomer shift is against Ir metal, from the density at the nucleus by a straight line that is fitted to the measured shifts of 7 sites. So few sites make the known error itself unsure, and five of them are complex ions, which we calculated in salts of our own choice.", "The remaining notes are on the crystal's structure and ground state.", "The magnetic order is undecided, since the lowest states are too close to rank with confidence.", "In its magnetic order, a distortion shifts atoms by up to 0.02 Å, which is averaged out in the structure that is given.", "The crystal comes out as a metal with its U, which suits insulators: a U favours moments, and an order of charges or orbitals that would open a gap can be missed."]}, "run_times": {"this_property": ["r²SCAN single point with electric field gradients (36 atoms, 270 k-points, spin-polarised): 4.7 min on 16 vCPUs (Intel Xeon).", "r²SCAN single point with electric field gradients on a coarser k-mesh as a check (36 atoms, 144 k-points, spin-polarised): 2.2 min on 16 vCPUs (Intel Xeon).", "r²SCAN single point, 3 runs (36 atoms, spin-polarised): from 47 s (24 k-points) to 2.8 min (224 k-points) on 16 vCPUs, summing to 5.8 min.", "Together these used 3.4 vCPU-hours."]}}